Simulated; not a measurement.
{"subject": "Diffusion of Ag along the coincidence interface of Mo(001) with TiN(001)", "series": ["Solutes and the host's own atoms diffusing along the coincidence interface of Mo(001) with TiN(001), in which the moving element changes", "Diffusion of Ag along interfaces of Mo (bcc), in which the liner or cap changes"], "method": "Plane-wave PAW r²SCAN, at a cutoff of 510 eV, with no spin–orbit coupling, zero-point energy, tunnelling or entropy. The periodic cell has 146 sites and one defect, 8.9 Å from its images. Its size is fixed, as are the atoms at its second interface, 15.0 Å away through the Mo and 8.6 Å on the other side. The perfect crystal's cell has 128 sites, and meshes that are about as dense. A learned potential proposed the defect's forms and the hops between them, some of several atoms at once, from 4.5 Å into the Mo, where heights are negative, to 1.0 Å beyond the interface. The guest wasn't tried on the sites of the TiN or inside that, where it may lie lower. An optimiser of ours then relaxed on r²SCAN's forces the forms that might be lowest, and the forms and saddles of the lowest routes, aiming at 0.03 eV/Å, on 5 k-points and with a Gaussian smearing of 0.25 eV. Those runs had no spin. It passed by those of the host's hops that the potential, corrected by the case's DFT results, put about 0.3 eV or more under their route's top. For some lesser hop it found only a path that stays under the route's top, and no saddle. Hops in which atoms pass from site to site in a ring round the cell were left out. Each relaxed hop was traced from end to end, in steps that move no atom by more than about 1 Å, so a short one may have no points but its ends and its top. No frequencies were calculated. Each energy is a single point on 33 k-points, with a search for lower electronic states, extrapolated from a smearing of 0.15 eV. There the program solves a few k-points and interpolates to the rest, and the search's trials take a coarser mesh. The other methods are such single points on r²SCAN's deciding structures, on 33 k-points, scaled to their own volume of Mo: PBEsol (480 eV, lengths × 0.9932) and RPBE (480 eV, lengths × 1.008). Lengths, charges and moments are r²SCAN's. A route is a chain of hops that carries Ag on without end, at least partly along the named direction, and its migration barrier is its highest point over that defect's lowest form. A guest and its vacancy or extra atom travel together, within about half the cell's width, so routes on which they part are left out. Each activation energy counts from the lowest state in its own cell, so where the interface binds the mover it can have a higher one than the crystal and still carry more. An activation energy adds the cost of forming that defect from the lowest state of Ag in the same cell, with the host's atoms taken from or given to the perfect crystal.", "known_errors": "In random cases without a gap, a second search, twice as hard and on another potential, changed the easiest direction's value by 0.03 eV on average (2% of the mean value), and by over 0.1 eV in 4 of 32, and the other direction's by 0.02 eV on average (1% of the mean value), and by over 0.1 eV in 3 of 32. In tests, mostly of metals' grain boundaries, a new search in a cell of about twice the area changed the easiest direction's value by 0.15 eV on average (8% of the mean value), and by over 0.1 eV in 7 of 12, and the other direction's by 0.13 eV on average (6% of the mean value), and by over 0.1 eV in 3 of 11. One ordered boundary or interface at 0 K isn't a real one, which is more disordered and has many routes.", "lab_check": "This sort missed its lab check, of activation energies along wires' interfaces. Differences between liners or caps were off by 0.39 eV, or 128% of their measured size. Real liners and caps are often amorphous, and ours are crystals.", "clean_interface": {"method": "r²SCAN", "surface_cells_of_wire_and_partner": [8, 9], "angle_between_their_shortest_lattice_vectors_deg": 45.0, "wire_strain_percent": 0, "partner_principal_strains_percent": [-0.7, -0.7], "wire_thickness_A": 15.0, "partner_thickness_A": 8.7, "wire_atoms_in_a_full_layer": 8, "wire_atoms_added_at_the_interface": 2, "wires_outer_layers": [{"atoms": 10, "spacing_from_the_partners_first_layer_A": 2.23}], "pairs_across_the_interface": {"Mo-N": {"shortest_A": 2.03, "within_2.7_A": {"pairs_per_nm2": 11.3, "mean_A": 2.19}}, "Mo-Ti": {"shortest_A": 2.56, "within_3.77_A": {"pairs_per_nm2": 46.6, "mean_A": 3.04}}}, "work_of_separation_J_m2": 2.38, "parted_face": "The faces keep the interface's own arrangement or number of atoms, so they aren't both perfect.", "work_of_adhesion_against_a_perfect_face_J_m2": 2.26, "work_of_parting_one_layer_within_the_wire_J_m2": 4.89, "found_by": "learned potentials' searches over translations and the number of the wire's atoms, with the lowest forms relaxed in r²SCAN. The orientation and termination were chosen, and the interface was kept sharp."}, "doubts": ["Some of these results are doubtful; see the notes after them."], "in_the_perfect_crystal": [{"defect": "Ag on a site", "searched": {"PET-MAD": {"starts": 5, "forms": 1}, "r²SCAN": {"forms": 1}}, "forms": [{"form": "A", "Ag": {"neighbours_A": {"Mo": [2.79, 2.79, 2.79, 2.79, 2.79, 2.79, 2.79, 2.79, 3.11, 3.11, 3.11, 3.11, 3.11, 3.12]}, "next_atom_beyond_those_A": 4.46, "Voronoi_volume_A3": 16.3, "from_the_nearest_Mo_site_A": 0.0, "Bader_charge_e": -0.61}, "over_the_lowest_form_eV": {"r²SCAN": 0.0}}], "lowest_form_over_the_lowest_state_of_Ag_here_eV": {"r²SCAN": 0.0, "PBEsol": 0.0, "RPBE": 0.0}}, {"defect": "Ag in place of Mo, with one Mo vacancy", "searched": {"PET-MAD": {"starts": 25, "forms": 6, "paths": 12}, "r²SCAN": {"forms": 2, "paths": 2}}, "forms": [{"form": "A", "Ag": {"neighbours_A": {"Mo": [2.73, 2.74, 2.74, 2.84, 2.84, 2.84, 2.98, 2.98, 2.98, 2.99, 3.27, 3.27, 3.27]}, "next_atom_beyond_those_A": 4.24, "Voronoi_volume_A3": 18.1, "from_the_nearest_Mo_site_A": 0.25, "Bader_charge_e": -0.57}, "emptiest_Mo_site_before_it_was_emptied": {"neighbours_A": {"Mo": [2.73, 2.73, 2.73, 2.73, 2.73, 2.73, 2.73, 2.73, 3.15, 3.15, 3.15, 3.15, 3.15, 3.15]}, "next_atom_beyond_those_A": 4.46, "Voronoi_volume_A3": 15.6}, "nearest_atom_to_that_site_now_A": 2.48, "Ag_to_that_A": 2.48, "over_the_lowest_form_eV": {"r²SCAN": 0.0}}, {"form": "B", "Ag": {"neighbours_A": {"Mo": [2.79, 2.79, 2.79, 2.79, 2.79, 2.79, 2.8, 2.8, 3.1, 3.1, 3.1, 3.11, 3.13, 3.13]}, "next_atom_beyond_those_A": 4.44, "Voronoi_volume_A3": 16.3, "from_the_nearest_Mo_site_A": 0.02, "Bader_charge_e": -0.6}, "emptiest_Mo_site_before_it_was_emptied": {"neighbours_A": {"Mo": [2.73, 2.73, 2.73, 2.73, 2.73, 2.73, 2.73, 2.73, 3.15, 3.15, 3.15, 3.15, 3.15, 3.15]}, "next_atom_beyond_those_A": 4.46, "Voronoi_volume_A3": 15.6}, "nearest_atom_to_that_site_now_A": 2.68, "Ag_to_that_A": 4.44, "over_the_lowest_form_eV": {"r²SCAN": 0.53}}], "lowest_form_over_the_lowest_state_of_Ag_here_eV": {"r²SCAN": 2.56, "PBEsol": 2.5, "RPBE": 2.28}, "main_hops": [{"hop": 1, "between_forms": ["A", "A"], "atoms_that_move_A": [["Ag", 2.23]], "Ag_at_the_top": {"neighbours_A": {"Mo": [2.7, 2.7, 2.7, 2.7, 2.7, 2.7]}, "next_atom_beyond_those_A": 3.37, "Voronoi_volume_A3": 19.8, "Bader_charge_e": -0.46}, "top_over_its_two_ends_eV": {"r²SCAN": [0.61, 0.61]}, "top_over_the_lowest_form_eV": {"r²SCAN": 0.61}}, {"hop": 2, "between_forms": ["A", "B"], "atoms_that_move_A": [["Mo", 2.67]], "Mo_at_the_top": {"neighbours_A": {"Mo": [2.64, 2.64, 2.65, 2.71, 2.71, 2.76, 3.19, 3.2], "Ag": [2.98]}, "next_atom_beyond_those_A": 3.61, "Voronoi_volume_A3": 18.9, "Bader_charge_e": 0.14}, "top_over_its_two_ends_eV": {"r²SCAN": [1.39, 0.87]}, "top_over_the_lowest_form_eV": {"r²SCAN": 1.39}}], "lowest_route_in_any_direction": {"hops_in_a_repeat": 7, "repeat_A": 2.74, "highest_hop": 2, "migration_barrier_eV": {"r²SCAN": 1.39, "PBEsol": 1.3, "RPBE": 1.25}}}, {"defect": "Ag as an interstitial, or on a site beside an interstitial Mo atom", "not_calculated": "The learned potential put this defect's forms, and any routes that it found, over 1 eV above another's."}], "at_the_interface": [{"defect": "Ag on a site", "searched": {"PET-MAD": {"starts": 29, "forms": 13}, "r²SCAN": {"forms": 1}}, "forms": [{"form": "A", "Ag": {"height_A": -1.58, "neighbours_A": {"Ti": [2.63], "Mo": [2.73, 2.74, 2.74, 2.74, 2.83, 2.83, 2.83, 2.83, 2.93], "N": [3.32, 3.32, 3.34, 3.34]}, "next_atom_beyond_those_A": 3.98, "Voronoi_volume_A3": 16.5, "from_the_nearest_Mo_site_A": 0.25, "Bader_charge_e": -0.82}, "over_the_lowest_form_eV": {"r²SCAN": 0.0}}], "lowest_form_over_the_lowest_state_of_Ag_here_eV": {"r²SCAN": 0.0, "PBEsol": 0.0, "RPBE": 0.0}}, {"defect": "Ag in place of Mo, with one Mo vacancy", "searched": {"PET-MAD": {"starts": 197, "forms": 189, "paths": 352}, "r²SCAN": {"forms": 26, "paths": 19, "further_tops_looked_at": 1}}, "forms": [{"form": "A", "Ag": {"height_A": -1.51, "neighbours_A": {"Ti": [2.59], "Mo": [2.7, 2.7, 2.71, 2.73, 2.86, 2.86, 2.9, 2.9, 2.97], "N": [3.25, 3.25, 3.28, 3.28]}, "next_atom_beyond_those_A": 3.89, "Voronoi_volume_A3": 16.6, "from_the_nearest_Mo_site_A": 0.32, "Bader_charge_e": -0.72}, "emptiest_Mo_site_before_it_was_emptied": {"height_A": -0.82, "neighbours_A": {"N": [2.04]}, "next_atom_beyond_those_A": 2.52, "Voronoi_volume_A3": 15.1}, "nearest_atom_to_that_site_now_A": 1.61, "Ag_to_that_A": 4.69, "host_atoms_well_off_their_sites": 1, "over_the_lowest_form_eV": {"r²SCAN": 0.0}}, {"form": "B", "Ag": {"height_A": -1.33, "neighbours_A": {"Ti": [2.69, 3.24], "Mo": [2.72, 2.72, 2.77, 2.84, 2.93, 3.02, 3.06, 3.18, 3.2], "N": [2.76, 3.24]}, "next_atom_beyond_those_A": 3.53, "Voronoi_volume_A3": 17.7, "from_the_nearest_Mo_site_A": 0.5, "Bader_charge_e": -0.58}, "emptiest_Mo_site_before_it_was_emptied": {"height_A": -0.82, "neighbours_A": {"N": [2.04]}, "next_atom_beyond_those_A": 2.52, "Voronoi_volume_A3": 15.1}, "nearest_atom_to_that_site_now_A": 1.45, "Ag_to_that_A": 2.24, "host_atoms_well_off_their_sites": 1, "over_the_lowest_form_eV": {"r²SCAN": 0.98}}, {"form": "C", "Ag": {"height_A": -1.41, "neighbours_A": {"Mo": [2.7, 2.7, 2.73, 2.73, 2.9, 2.9, 3.1, 3.3], "N": [2.76], "Ti": [2.8]}, "next_atom_beyond_those_A": 3.41, "Voronoi_volume_A3": 18.5, "from_the_nearest_Mo_site_A": 0.34, "Bader_charge_e": -0.63}, "emptiest_Mo_site_before_it_was_emptied": {"height_A": -1.83, "neighbours_A": {"Ti": [2.56], "Mo": [2.6, 2.61, 2.61, 2.61, 2.74, 2.86, 2.86, 2.86, 2.86]}, "next_atom_beyond_those_A": 3.54, "Voronoi_volume_A3": 15.3}, "nearest_atom_to_that_site_now_A": 2.5, "Ag_to_that_A": 3.07, "over_the_lowest_form_eV": {"r²SCAN": 1.25}}, {"form": "D", "Ag": {"height_A": -0.88, "neighbours_A": {"N": [2.21], "Mo": [2.5, 2.73, 2.84, 2.85], "Ti": [2.89, 2.89, 2.94]}, "next_atom_beyond_those_A": 2.94, "Voronoi_volume_A3": 16.8, "from_the_nearest_Mo_site_A": 0.12, "Bader_charge_e": -0.62}, "emptiest_Mo_site_before_it_was_emptied": {"height_A": -1.83, "neighbours_A": {"Ti": [2.56], "Mo": [2.6, 2.61, 2.61, 2.61, 2.74, 2.86, 2.86, 2.86, 2.86]}, "next_atom_beyond_those_A": 3.54, "Voronoi_volume_A3": 15.3}, "nearest_atom_to_that_site_now_A": 2.49, "Ag_to_that_A": 4.76, "over_the_lowest_form_eV": {"r²SCAN": 1.61}}, {"form": "E", "Ag": {"height_A": -1.41, "neighbours_A": {"Mo": [2.69, 2.69, 2.75, 2.79, 2.85, 2.89, 3.04, 3.1, 3.24], "Ti": [2.73], "N": [2.84]}, "next_atom_beyond_those_A": 3.38, "Voronoi_volume_A3": 17.3, "from_the_nearest_Mo_site_A": 0.45, "Bader_charge_e": -0.67}, "emptiest_Mo_site_before_it_was_emptied": {"height_A": -1.19, "neighbours_A": {"N": [2.3], "Mo": [2.6, 2.61, 2.67, 2.67, 2.86], "Ti": [2.78]}, "next_atom_beyond_those_A": 3.15, "Voronoi_volume_A3": 16.3}, "nearest_atom_to_that_site_now_A": 2.45, "Ag_to_that_A": 4.17, "over_the_lowest_form_eV": {"r²SCAN": 2.28}}], "lowest_form_over_the_lowest_state_of_Ag_here_eV": {"r²SCAN": 0.67, "PBEsol": 0.79, "RPBE": 0.57}, "main_hops": [{"hop": 1, "between_forms": ["D", "B"], "atoms_that_move_A": [["Mo", 2.4], ["Ag", 2.19], ["Mo", 1.45]], "Ag_at_the_top": {"height_A": -0.9, "neighbours_A": {"N": [2.22], "Mo": [2.53, 2.8, 2.9], "Ti": [2.74, 2.81]}, "next_atom_beyond_those_A": 3.01, "Voronoi_volume_A3": 18.5, "Bader_charge_e": -0.47}, "top_over_its_two_ends_eV": {"r²SCAN": [0.91, 1.55]}, "top_over_the_lowest_form_eV": {"r²SCAN": 2.52}}, {"hop": 2, "between_forms": ["C", "E"], "atoms_that_move_A": [["Mo", 2.52]], "Mo_at_the_top": {"height_A": -1.43, "neighbours_A": {"Mo": [2.42, 2.46]}, "next_atom_beyond_those_A": 2.73, "Voronoi_volume_A3": 18.4, "Bader_charge_e": -0.04}, "top_over_its_two_ends_eV": {"r²SCAN": [1.32, 0.29]}, "top_over_the_lowest_form_eV": {"r²SCAN": 2.57}}], "lowest_route_along_[010]": {"hops_in_a_repeat": 14, "repeat_A": {"[010]": 6.3, "[-100]": 6.3}, "highest_hop": 2, "migration_barrier_eV": {"r²SCAN": 2.57, "PBEsol": 2.53, "RPBE": 2.32}}, "lowest_route_along_[-100]": {"hops_in_a_repeat": 14, "repeat_A": {"[010]": 6.3, "[-100]": 6.3}, "highest_hop": 2, "migration_barrier_eV": {"r²SCAN": 2.57, "PBEsol": 2.53, "RPBE": 2.32}}}, {"defect": "Ag as an interstitial, or on a site beside an interstitial Mo atom", "searched": {"PET-MAD": {"starts": 251, "forms": 128, "paths": 2972}, "r²SCAN": {"forms": 39, "paths": 24, "further_tops_looked_at": 15}}, "forms": [{"form": "A", "Ag": {"height_A": -1.73, "neighbours_A": {"Mo": [2.5, 2.62, 2.62, 2.7, 2.82, 2.82, 2.84, 2.86, 2.86], "Ti": [2.84]}, "next_atom_beyond_those_A": 3.32, "Voronoi_volume_A3": 15.7, "from_the_nearest_Mo_site_A": 0.27, "Bader_charge_e": -0.88}, "Mo_atom_farthest_off_a_site": {"height_A": -1.98, "neighbours_A": {"Mo": [2.3, 2.42, 2.42, 2.58, 2.58, 2.73, 2.8, 2.88, 2.88]}, "next_atom_beyond_those_A": 3.1, "Voronoi_volume_A3": 13.6, "from_the_nearest_Mo_site_A": 1.34}, "Ag_to_that_A": 4.14, "host_atoms_well_off_their_sites": 2, "over_the_lowest_form_eV": {"r²SCAN": 0.0}}, {"form": "B", "Ag": {"height_A": -1.28, "neighbours_A": {"N": [2.65], "Mo": [2.75, 2.8, 2.83, 2.84, 2.85, 2.85, 3.06, 3.22], "Ti": [2.79, 3.3, 3.3]}, "next_atom_beyond_those_A": 3.4, "Voronoi_volume_A3": 17.8, "from_the_nearest_Mo_site_A": 0.17, "Bader_charge_e": -0.52}, "Mo_atom_farthest_off_a_site": {"height_A": -2.35, "neighbours_A": {"Mo": [2.47, 2.55, 2.56, 2.57, 2.71, 2.74, 2.8, 2.92]}, "next_atom_beyond_those_A": 3.15, "Voronoi_volume_A3": 15.7, "from_the_nearest_Mo_site_A": 1.6}, "Ag_to_that_A": 5.74, "host_atoms_well_off_their_sites": 3, "over_the_lowest_form_eV": {"r²SCAN": 0.02}}, {"form": "C", "Ag": {"height_A": -1.92, "neighbours_A": {"Mo": [2.55, 2.63, 2.68, 2.73, 2.75, 2.75, 2.81, 2.88, 2.96], "Ti": [2.98]}, "next_atom_beyond_those_A": 3.46, "Voronoi_volume_A3": 16.3, "from_the_nearest_Mo_site_A": 0.33, "Bader_charge_e": -0.86}, "Mo_atom_farthest_off_a_site": {"height_A": -1.97, "neighbours_A": {"Mo": [2.33, 2.43, 2.47, 2.55, 2.58, 2.71, 2.81, 2.83, 2.86], "Ti": [3.09]}, "next_atom_beyond_those_A": 3.68, "Voronoi_volume_A3": 13.7, "from_the_nearest_Mo_site_A": 1.37}, "Ag_to_that_A": 4.21, "host_atoms_well_off_their_sites": 2, "over_the_lowest_form_eV": {"r²SCAN": 0.09}}, {"form": "D", "Ag": {"height_A": -2.4, "neighbours_A": {"Mo": [2.59, 2.66, 2.73, 2.73, 2.77, 2.77, 2.83, 3.06, 3.08, 3.08]}, "next_atom_beyond_those_A": 3.47, "Voronoi_volume_A3": 17.4, "from_the_nearest_Mo_site_A": 1.71, "Bader_charge_e": -0.73}, "host_atoms_well_off_their_sites": 2, "over_the_lowest_form_eV": {"r²SCAN": 0.16}}, {"form": "E", "Ag": {"height_A": -1.59, "neighbours_A": {"Mo": [2.59, 2.69, 2.74, 2.78, 2.83, 2.86, 2.95, 2.98, 3.04], "Ti": [2.84], "N": [3.19, 3.32]}, "next_atom_beyond_those_A": 3.66, "Voronoi_volume_A3": 17.3, "from_the_nearest_Mo_site_A": 0.83, "Bader_charge_e": -0.71}, "Mo_atom_farthest_off_a_site": {"height_A": -1.91, "neighbours_A": {"Mo": [2.34, 2.44, 2.44, 2.5, 2.76, 2.79, 2.85, 2.86, 2.88], "Ti": [3.09]}, "next_atom_beyond_those_A": 3.6, "Voronoi_volume_A3": 14.4, "from_the_nearest_Mo_site_A": 1.73}, "Ag_to_that_A": 3.83, "host_atoms_well_off_their_sites": 1, "over_the_lowest_form_eV": {"r²SCAN": 1.04}}], "lowest_form_over_the_lowest_state_of_Ag_here_eV": {"r²SCAN": 3.0, "PBEsol": 2.89, "RPBE": 2.64}, "main_hops": [{"hop": 1, "between_forms": ["E", "D"], "atoms_that_move_A": [["Mo", 3.19], ["Mo", 1.75], ["Mo", 1.12], ["Ag", 1.11], ["Mo", 1.0]], "Ag_at_the_top": {"height_A": -1.93, "neighbours_A": {"Mo": [2.51, 2.66, 2.68, 2.71, 2.73, 2.77, 2.86]}, "next_atom_beyond_those_A": 3.2, "Voronoi_volume_A3": 17.8, "Bader_charge_e": -0.72}, "top_over_its_two_ends_eV": {"r²SCAN": [0.71, 1.58]}, "top_over_the_lowest_form_eV": {"r²SCAN": 1.75}}], "lowest_route_along_[010]": {"hops_in_a_repeat": 23, "repeat_A": {"[010]": 6.3, "[-100]": 6.3}, "highest_hop": 1, "migration_barrier_eV": {"r²SCAN": 1.75, "PBEsol": 1.82, "RPBE": 1.72}}, "lowest_route_along_[-100]": {"hops_in_a_repeat": 23, "repeat_A": {"[010]": 6.3, "[-100]": 6.3}, "highest_hop": 1, "migration_barrier_eV": {"r²SCAN": 1.75, "PBEsol": 1.82, "RPBE": 1.72}}}], "result": {"in the perfect crystal": {"carried_in_r²SCAN_by": "Ag in place of Mo, with one Mo vacancy", "activation_energy_eV": {"r²SCAN": 3.96, "PBEsol": 3.8, "RPBE": 3.53}}, "along [010]": {"carried_in_r²SCAN_by": "Ag in place of Mo, with one Mo vacancy", "activation_energy_eV": {"r²SCAN": 3.24, "PBEsol": 3.32, "RPBE": 2.89}}, "along [-100]": {"carried_in_r²SCAN_by": "Ag in place of Mo, with one Mo vacancy", "activation_energy_eV": {"r²SCAN": 3.24, "PBEsol": 3.32, "RPBE": 2.89}}, "segregation_energy_eV_negative_if_bound": {"r²SCAN": -2.3, "PBEsol": -2.23, "RPBE": -2.09}, "easiest_top_over_the_lowest_state_in_the_perfect_crystal_eV": {"r²SCAN": 0.94, "PBEsol": 1.08, "RPBE": 0.8}, "easiest_direction_less_the_perfect_crystal_eV": {"r²SCAN": -0.72, "PBEsol": -0.48, "RPBE": -0.64}, "agreement": "The methods agree on the sign. In r²SCAN, PBEsol and RPBE the activation energy is lower along the interface. They span 0.24 eV, or 33% of the largest.", "with_the_segregation_energy_counted": {"about": "That difference plus the segregation energy is the change in the activation energy of the flux of Ag, while it's dilute and in equilibrium with the perfect crystal. A strongly bound one soon fills its sites, and then gains less.", "easiest_direction_less_the_perfect_crystal_eV": {"r²SCAN": -3.02, "PBEsol": -2.71, "RPBE": -2.73}, "agreement": "The methods agree on the sign. In r²SCAN, PBEsol and RPBE that flux has a lower activation energy along the interface. They span 0.31 eV, or 10% of the largest."}, "log10_rates": {"about": "The common logarithm of (kT/h) exp(−E/kT), per second, with that activation energy as E. The prefactor is assumed, and entropies and correlation are left out, so it may be off by a few powers of ten.", "at_100_C": {"easiest direction": {"r²SCAN": -30.9, "PBEsol": -31.9, "RPBE": -26.1, "spread": 5.8}, "perfect crystal": {"r²SCAN": -40.6, "PBEsol": -38.4, "RPBE": -34.8, "spread": 5.8}}, "at_400_C": {"easiest direction": {"r²SCAN": -11.1, "PBEsol": -11.7, "RPBE": -8.5, "spread": 3.2}, "perfect crystal": {"r²SCAN": -16.5, "PBEsol": -15.3, "RPBE": -13.3, "spread": 3.2}}}}, "structures": {"of": "Ag in place of Mo, with one Mo vacancy, at the interface, relaxed in r²SCAN", "cell_A": [[6.3013, 6.3013, 0.0], [-6.3013, 6.3013, 0.0], [-0.3913, -0.3913, 23.6406]], "interface_at_z_A": 11.82, "symbols": "Ti N Ti N Ti N Ti N Ti N Ti N Ti N Ti N Ti N Mo Mo Mo Mo Mo Mo Mo Mo Ti N Ti N Ti N Ti N Ti N Ti N Ti N Ti N Ti N Ti N Ti N Ti N Ti N Ti N Ti N Ti N Ti N Ti N Ti N Ti N Ti N Ti N Ti N Ti N Ti N Ti N Ti N Mo Mo Mo Mo Mo Mo Mo Mo Mo Mo Mo Mo Mo Mo Mo Mo Mo Mo Mo Mo Mo Mo Mo Mo Mo Mo Mo Mo Mo Mo Mo Mo Mo Mo Mo Mo Mo Mo Mo Mo Mo Mo Mo Mo Mo Mo Mo Mo Mo Mo Mo Mo Mo Mo Mo Mo Mo Mo Mo Mo Mo Mo Mo Mo Ag", "lowest_form_A": [[6.43, -4.07, 19.22], [6.33, -6.25, 19.46], [2.11, 0.07, 19.35], [2.19, -2.01, 19.34], [4.27, -2.09, 19.35], [4.25, -4.17, 19.46], [10.57, 0.07, 19.35], [10.54, -2.02, 19.36], [6.41, 4.2, 19.25], [6.34, 2.15, 19.35], [8.4, 2.21, 19.25], [8.48, 0.04, 19.36], [8.42, -2.08, 19.26], [2.19, 2.15, 19.35], [4.27, 2.18, 19.27], [4.27, 0.07, 19.15], [6.38, 0.07, 19.27], [6.35, -2.0, 19.35], [5.86, 5.15, 21.56], [5.78, -4.72, 21.58], [9.35, 1.66, 21.56], [2.71, -1.48, 21.5], [2.71, 1.81, 21.5], [9.28, -1.22, 21.51], [6.01, -1.49, 21.5], [6.02, 1.83, 21.51], [6.36, 2.16, 12.9], [6.38, 0.03, 12.77], [8.46, 0.08, 12.9], [8.49, -2.0, 12.89], [4.28, 4.26, 12.9], [4.22, 2.18, 12.77], [4.32, 0.13, 12.94], [4.26, -2.05, 13.01], [6.41, -2.08, 12.96], [6.36, -4.14, 12.84], [8.42, -4.09, 12.96], [2.15, 0.07, 13.01], [2.08, -2.12, 12.95], [8.49, 2.13, 12.79], [4.3, -4.19, 12.97], [10.57, 0.07, 13.02], [6.31, -6.2, 12.97], [6.33, 4.3, 12.79], [6.37, 0.06, 15.0], [6.36, -2.03, 15.04], [8.48, -2.02, 15.06], [2.17, 2.17, 15.04], [4.26, 2.17, 15.0], [4.26, 0.07, 15.02], [4.26, -2.04, 15.01], [4.26, -4.14, 15.07], [6.36, -4.14, 15.08], [0.06, 0.06, 15.07], [2.16, 0.06, 15.01], [2.16, -2.04, 15.04], [8.46, 2.16, 15.04], [8.46, 0.06, 15.03], [10.54, 0.04, 15.08], [10.56, -2.04, 15.03], [6.36, 4.26, 15.04], [6.36, 2.16, 14.99], [6.34, -2.02, 17.18], [6.36, -4.14, 17.17], [2.18, 2.14, 17.18], [2.15, 0.06, 17.2], [4.25, 0.05, 17.18], [4.26, -2.05, 17.2], [4.26, -4.16, 17.24], [10.57, 0.07, 17.23], [6.34, -6.24, 17.24], [6.36, 4.26, 17.17], [2.18, -2.02, 17.18], [8.46, 2.16, 17.17], [8.49, 0.06, 17.2], [8.46, -2.04, 17.17], [10.56, -2.01, 17.2], [4.26, 2.17, 17.16], [6.35, 2.15, 17.14], [6.37, 0.06, 17.16], [1.26, 0.19, 23.04], [7.54, -2.96, 23.02], [4.39, -2.94, 23.04], [4.38, 0.19, 22.96], [4.39, 3.32, 23.0], [10.68, 0.18, 23.2], [7.52, 0.19, 23.0], [7.53, 3.33, 23.02], [3.21, 2.15, 1.0], [9.49, -1.01, 1.0], [6.35, -0.99, 1.0], [6.34, 2.15, 1.0], [6.36, 5.29, 1.02], [6.36, -4.14, 1.02], [9.49, 2.16, 1.02], [3.21, -0.99, 1.0], [4.77, 3.72, 2.55], [11.08, 0.58, 2.64], [7.92, 0.57, 2.55], [7.92, 3.73, 2.58], [1.63, 0.57, 2.56], [7.92, -2.57, 2.58], [4.77, -2.56, 2.56], [4.78, 0.58, 2.54], [9.49, 2.15, 4.18], [3.2, -1.0, 4.18], [6.35, 5.3, 4.18], [6.35, -4.15, 4.17], [6.34, -0.99, 4.17], [6.35, 2.15, 4.18], [3.2, 2.15, 4.17], [9.49, -1.0, 4.17], [4.76, -2.57, 5.73], [4.77, 0.57, 5.74], [1.62, 0.56, 5.72], [7.92, -2.58, 5.76], [7.92, 0.57, 5.72], [7.92, 3.72, 5.76], [4.77, 3.73, 5.72], [11.07, 0.57, 5.79], [6.36, -0.99, 7.34], [6.35, 2.15, 7.34], [3.2, 2.17, 7.33], [9.49, -1.01, 7.33], [9.48, 2.12, 7.34], [3.19, -1.0, 7.35], [6.32, 5.29, 7.34], [6.34, -4.16, 7.3], [7.94, 0.54, 8.85], [8.02, 3.83, 8.99], [4.73, 3.74, 8.84], [11.04, 0.55, 9.06], [4.88, -2.7, 8.78], [4.67, 0.48, 8.97], [1.5, 0.69, 8.78], [7.92, -2.58, 9.0], [9.24, 2.06, 10.56], [2.27, -0.08, 11.02], [6.26, 5.04, 10.56], [6.32, -4.18, 10.57], [6.39, -0.69, 10.58], [3.5, 2.19, 10.58], [4.11, -1.92, 11.02], [9.35, -1.15, 10.5], [6.35, 2.16, 10.31]], "top_of_the_easiest_route_A": [[6.43, -4.07, 19.22], [6.33, -6.25, 19.46], [2.11, 0.07, 19.35], [2.19, -2.01, 19.34], [4.27, -2.09, 19.35], [4.25, -4.17, 19.46], [10.57, 0.07, 19.35], [10.54, -2.02, 19.36], [6.41, 4.2, 19.25], [6.34, 2.15, 19.35], [8.4, 2.21, 19.25], [8.48, 0.04, 19.36], [8.42, -2.08, 19.26], [2.19, 2.15, 19.35], [4.27, 2.18, 19.27], [4.27, 0.07, 19.15], [6.38, 0.07, 19.27], [6.35, -2.0, 19.35], [5.86, 5.15, 21.56], [5.78, -4.72, 21.58], [9.35, 1.66, 21.56], [2.71, -1.48, 21.5], [2.71, 1.81, 21.5], [9.28, -1.22, 21.51], [6.01, -1.49, 21.5], [6.02, 1.83, 21.51], [6.34, 2.26, 12.98], [6.36, 0.18, 12.85], [8.39, 0.2, 12.95], [8.4, -1.98, 12.98], [4.23, 4.24, 12.99], [4.19, 2.22, 12.84], [4.33, 0.17, 12.97], [4.26, -1.98, 12.92], [6.33, -1.97, 12.93], [6.32, -4.1, 12.84], [8.36, -4.09, 12.95], [2.13, 0.1, 13.01], [2.16, -2.09, 12.99], [8.44, 2.22, 13.03], [4.24, -4.09, 12.95], [10.53, 0.09, 12.97], [6.32, -6.18, 12.96], [6.35, 4.31, 12.89], [6.36, 0.12, 15.05], [6.34, -2.0, 15.03], [8.42, -2.0, 15.04], [2.14, 2.2, 15.06], [4.23, 2.2, 15.04], [4.25, 0.1, 15.03], [4.26, -2.0, 15.01], [4.25, -4.11, 15.06], [6.34, -4.11, 15.08], [0.04, 0.09, 15.07], [2.14, 0.1, 15.03], [2.15, -2.0, 15.07], [8.45, 2.19, 15.11], [8.44, 0.1, 15.06], [10.54, 0.1, 15.03], [10.54, -2.0, 15.07], [6.35, 4.3, 15.06], [6.34, 2.2, 15.05], [6.33, -2.0, 17.19], [6.35, -4.12, 17.17], [2.17, 2.16, 17.19], [2.14, 0.08, 17.2], [4.24, 0.07, 17.19], [4.25, -2.04, 17.19], [4.26, -4.14, 17.24], [10.56, 0.08, 17.22], [6.33, -6.22, 17.24], [6.35, 4.28, 17.18], [2.18, -1.99, 17.19], [8.46, 2.18, 17.21], [8.49, 0.07, 17.22], [8.45, -2.02, 17.18], [10.55, -1.99, 17.2], [4.25, 2.19, 17.18], [6.34, 2.17, 17.18], [6.36, 0.08, 17.18], [1.27, 0.17, 23.03], [7.55, -2.98, 23.0], [4.4, -2.96, 23.04], [4.4, 0.16, 22.95], [4.41, 3.3, 22.99], [10.69, 0.16, 23.18], [7.53, 0.17, 22.99], [7.55, 3.3, 23.0], [3.24, 2.1, 0.98], [9.52, -1.06, 0.99], [6.38, -1.03, 0.98], [6.37, 2.1, 0.98], [6.39, 5.24, 1.0], [6.39, -4.19, 1.0], [9.51, 2.11, 1.01], [3.23, -1.04, 0.99], [4.81, 3.65, 2.54], [11.11, 0.5, 2.58], [7.96, 0.51, 2.54], [7.96, 3.66, 2.55], [1.67, 0.5, 2.54], [7.97, -2.64, 2.53], [4.81, -2.63, 2.54], [4.81, 0.51, 2.52], [9.54, 2.06, 4.16], [3.24, -1.09, 4.15], [6.4, 5.2, 4.16], [6.4, -4.24, 4.12], [6.39, -1.09, 4.13], [6.4, 2.05, 4.16], [3.26, 2.06, 4.14], [9.54, -1.09, 4.14], [4.82, -2.68, 5.68], [4.83, 0.46, 5.72], [1.68, 0.45, 5.68], [7.99, -2.68, 5.66], [7.98, 0.46, 5.71], [7.98, 3.61, 5.73], [4.83, 3.61, 5.72], [11.11, 0.45, 5.7], [6.42, -1.12, 7.24], [6.43, 2.0, 7.35], [3.32, 2.01, 7.3], [9.57, -1.14, 7.3], [9.53, 2.01, 7.32], [3.25, -1.15, 7.33], [6.41, 5.11, 7.3], [6.42, -4.28, 7.18], [8.01, 0.26, 8.91], [7.97, 3.63, 8.9], [4.84, 3.57, 8.9], [11.3, 0.51, 8.74], [4.99, -2.79, 8.75], [4.81, 0.31, 8.95], [1.58, 0.56, 8.73], [7.93, -2.85, 8.72], [2.26, -0.1, 11.0], [6.37, 4.64, 10.74], [6.46, -4.25, 10.52], [6.42, 1.4, 10.39], [3.62, 2.19, 10.68], [10.49, -0.38, 10.94], [4.2, -1.63, 10.81], [8.46, -1.86, 10.91], [9.52, 2.09, 10.43]]}, "notes_on_the_results": {"doubts": ["For Ag as an interstitial, or on a site beside an interstitial Mo atom, at the interface: at its highest point in either direction the two sides have sheared by 0.4 Å, which one defect couldn't do to a wide interface, so that barrier may depend on the cell's width.", "For Ag as an interstitial, or on a site beside an interstitial Mo atom, at the interface: its highest hop along [010] moves 5 atoms at once, by 8.2 Å in all, in a cell only 8.9 Å wide, so its barrier may depend on that width.", "For Ag as an interstitial, or on a site beside an interstitial Mo atom, at the interface: its highest hop along [-100] moves 5 atoms at once, by 8.2 Å in all, in a cell only 8.9 Å wide, so its barrier may depend on that width."]}, "run_times": ["search for forms and paths on the learned potential PET-MAD, 40 runs (127 to 147 atoms): 3 to 4,247 s each on 8 vCPUs (AMD EPYC, AMD EPYC 9755, Intel Xeon).", "search for forms and paths on the learned potential PET-MAD, 3 runs (145 to 147 atoms): 38 to 4,508 s each on 16 vCPUs (AMD EPYC, AMD EPYC 9755, Intel Xeon).", "force constants on the learned potential PET-MAD, from which DFT's optimiser starts, 30 runs (145 to 147 atoms): 35 to 323 s each on 8 vCPUs (AMD EPYC, AMD EPYC 9755, Intel Xeon).", "r²SCAN relaxations of forms, paths and saddles in the DFT code, 37 runs (145 to 147 atoms): 19 to 414 s each on one H100.", "r²SCAN single point, with a search for lower electronic states, in the DFT code, 19 runs (127 to 147 atoms): 34 to 65 s each on one H100.", "PBEsol stresses of the perfect crystal, for its lattice, in the DFT code (1 atoms): 5 s on 16 vCPUs (AMD EPYC).", "PBEsol single point, with a search for lower electronic states, in the DFT code, 10 runs (127 to 147 atoms): 25 to 46 s each on one H100.", "RPBE stresses of the perfect crystal, for its lattice, in the DFT code (1 atoms): 4 s on 16 vCPUs (AMD EPYC).", "RPBE single point, with a search for lower electronic states, in the DFT code, 10 runs (127 to 147 atoms): 19 to 37 s each on one H100.", "r²SCAN single point, with a search for lower electronic states, in the DFT code (146 atoms): 46 s on one H200.", "PBEsol single point, with a search for lower electronic states, in the DFT code (146 atoms): 37 s on one H200.", "RPBE single point, with a search for lower electronic states, in the DFT code (146 atoms): 33 s on one H200.", "r²SCAN relaxations of forms, paths and saddles in the DFT code, 5 runs (127 to 128 atoms): 479 to 2,177 s each on 8 vCPUs (AMD EPYC 9755).", "r²SCAN single point, with a search for lower electronic states, in the DFT code (128 atoms): 387 s on 16 vCPUs (AMD EPYC).", "PBEsol single point, with a search for lower electronic states, in the DFT code (128 atoms): 217 s on 16 vCPUs (AMD EPYC).", "RPBE single point, with a search for lower electronic states, in the DFT code (128 atoms): 160 s on 16 vCPUs (AMD EPYC)."]}